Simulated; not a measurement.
{"formula": "Mn23FeO32", "space_group": "P-1", "property": "orbital make-up of the electronic states", "method": {"name": "r²SCAN+U (U = 1.7 eV on Mn and 2.5 eV on Fe), with Löwdin's projections of the states", "program": "our DFT code", "known_error": "In our tests on eleven compounds of Cr to Ni, VASP's U, which acts on other orbitals than our DFT code's, gave the d states 1 to 9 points more of the valence edge, in one made the lowest empty state another band's, and moved the d states' centre up by up to 0.4 eV and the anion's p down by up to 0.6 in the five where those were compared, while another choice of orbitals often changes a share by 10 to 60% of itself."}, "notes": ["Our DFT code projects the states on free atoms' orbitals, made orthogonal by Löwdin's method, and our own script averages over energy, so counts and shares are approximate.", "A shell's centre is the mean energy of the middle 80% of its filled states, over all its element's atoms, and its marks are the means around their 10% and 90% points. Its count includes its share of the bonds, so a formally empty shell has one too.", "What a shell has below the lowest energy that is counted, as in the 2s bands of N, O and F, is left out, so its count can be short.", "Energies are from the valence-band top, and states are counted down to −12 eV. A shell may have gaps between its marks, so its centre is a mean and needn't be a level. Weight in a distant band can pull a mark far out, and the centre too.", "The U lowers the filled states of the shell that it acts on and raises the empty ones, so these figures depend on its size.", "The shares of the highest filled and the lowest empty state are means over any states that are degenerate with them. Those within 0.3 eV can differ, since a flatter band nearby can outweigh that state.", "The rest of the states lies in shells that aren't named, such as most elements' outer s, or in no orbital, as between the atoms. Most metals' empty p shells aren't projected on, so their neighbours' counts and shares take in part of that weight.", "The remaining notes are on the crystal's structure and ground state.", "In our tests on oxides, the gap in r²SCAN with a U missed measured ones by 0.5 eV on average, and was about as often too wide as too narrow.", "r²SCAN+U can choose the wrong magnetic order, or give one to a crystal that really has none."], "caution": "The crystal's structure or ground state is in some doubt; see the notes after the results.", "structure": {"cell": {"a": 6.258, "b": 10.276, "c": 10.28, "alpha": 105.17, "beta": 94.78, "gamma": 94.48}, "sites": [["Mn", "1a", 0, 0, 0], ["Mn", "1e", 0.5, 0.5, 0], ["Mn", "1f", 0.5, 0, 0.5], ["Mn", "2i", 0.0014, 0.5645, 0.1872], ["Mn", "2i", 0.0019, 0.9382, 0.312], ["Mn", "2i", 0.0066, 0.7477, 0.7478], ["Mn", "2i", 0.2442, 0.2508, 0.5038], ["Mn", "2i", 0.2489, 0.2501, 0.0008], ["Mn", "2i", 0.2516, 0.7507, -0.0009], ["Mn", "2i", 0.2548, 0.7507, 0.4994], ["Mn", "2i", 0.4913, 0.4357, 0.3138], ["Mn", "2i", 0.4989, 0.2504, 0.7513], ["Mn", "2i", 0.5013, 0.9373, 0.8115], ["Fe", "1g", 0, 0.5, 0.5], ["O", "2i", 0.0054, 0.1294, 0.8937], ["O", "2i", 0.0046, 0.1438, 0.3794], ["O", "2i", 0.01, 0.6425, 0.8769], ["O", "2i", 0.012, 0.6327, 0.3905], ["O", "2i", 0.2139, 0.3729, 0.3862], ["O", "2i", 0.2263, 0.1296, 0.1163], ["O", "2i", 0.229, 0.8651, 0.8777], ["O", "2i", 0.2395, 0.6311, 0.6159], ["O", "2i", 0.2708, 0.135, 0.6232], ["O", "2i", 0.2718, 0.372, 0.8864], ["O", "2i", 0.2733, 0.6356, 0.1205], ["O", "2i", 0.2743, 0.8723, 0.3847], ["O", "2i", 0.4888, 0.3574, 0.6231], ["O", "2i", 0.4902, 0.3723, 0.1082], ["O", "2i", 0.4945, 0.8571, 0.1203], ["O", "2i", 0.4991, 0.8703, 0.6062]], "relaxed_in": "r²SCAN+U (U = 1.7 eV on Mn and 2.5 eV on Fe)", "starting_structure": "a calculated one from the Materials Project"}, "values": {"filled_shells": {"Mn 3d": {"electrons_per_atom": 5.0, "centre_eV": -3.45, "lower_mark_eV": -6.0, "upper_mark_eV": -1.0}, "Fe 3d": {"electrons_per_atom": 5.7, "centre_eV": -6.33, "lower_mark_eV": -7.5, "upper_mark_eV": -2.2}, "O 2p": {"electrons_per_atom": 5.1, "centre_eV": -3.99, "lower_mark_eV": -6.1, "upper_mark_eV": -1.4}}, "shares_within_0.3_eV_of_the_valence_band_top_percent": {"O 2p": 51, "Mn 3d": 46, "Fe 3d": 1, "the rest": 3}, "shares_within_0.3_eV_of_the_conduction_band_bottom_percent": {"Mn 3d": 56, "O 2p": 33, "Fe 3d": 2, "the rest": 9}, "shares_of_the_highest_filled_state_percent": {"O 2p": 52, "Mn 3d": 45, "Fe 3d": 1, "the rest": 2}, "shares_of_the_lowest_empty_state_percent": {"Mn 3d": 56, "O 2p": 31, "Fe 3d": 1, "the rest": 13}, "other_spins_edge_below_the_valence_band_top_eV": 0.24, "other_spins_edge_above_the_conduction_band_bottom_eV": 0.03, "top_and_bottom_have_opposite_spins": false}, "ground_state": {"method": "r²SCAN+U", "program": "our DFT code", "energy_above_hull_meV_per_atom": 3, "magnetic_order": "ferrimagnetic"}, "notes_on_the_results": {"notes": ["The remaining notes are on the crystal's structure and ground state.", "In its magnetic order, a distortion shifts atoms by up to 0.01 Å, which is averaged out in the structure that is given.", "The electrons with a U may settle in several states, and this is the lowest that a search found in this cell."]}, "run_times": {"this_property": ["Our DFT code, r²SCAN+U single point with density of states (56 atoms, 36 k-points, 324-point k-mesh for the density of states, spin-polarised): 29 min on 16 vCPUs (AMD EPYC)."]}}